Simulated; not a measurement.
{"formula": "KLiRuCl6", "space_group": "P-31c", "property": "magnetic ordering temperature, exchange couplings and magnons", "method": {"name": "r²SCAN+rVV10 fit to collinear orders' energies, with a classical Monte Carlo", "program": "The DFT code and UppASD 6.0.2", "known_error": "On insulators in our tests, it came within a quarter of the measured ordering temperature for 8 of 17, and was mostly too high."}, "notes": ["These values belong to the calculated collinear order, which may well not be the real one, and another order would have others.", "The couplings are from the energies of collinear orders, with the relaxed crystal held. 9 runs were made, in cells of up to 36 atoms. The k-meshes have 24 to 48 points.", "The Curie–Weiss temperature is much rougher than an ordering temperature, and can have the wrong sign where couplings compete.", "A coupling's neighbours are the number of such pairs that an atom of its first site has, on average.", "With the same couplings, quantum spins S would have mean-field and Curie–Weiss temperatures (S + 1)/S times as large as these classical ones.", "The remaining notes are on the crystal's structure and ground state.", "Without a U, the gap in r²SCAN+rVV10 of a compound with moments on an open d shell can be several times too narrow.", "r²SCAN+rVV10 can choose the wrong magnetic order, or give one to a crystal that really has none."], "caution": "Some of these results are doubtful; see the notes after them.", "values": {"curie_temperature_K": 12, "mean_field_temperature_K": 16, "curie_weiss_temperature_K": 16, "model_keeps_the_order": true, "magnon_bandwidth_meV": 6.0, "spin_wave_stiffness_meV_Å2": 27, "exchange_stiffness_pJ_per_m": 0.1, "mean_spins_with_what_they_induce_μB": {"Ru": 2.0}, "chief_couplings": [{"pair": "Ru–Ru", "distance_Å": 6.32, "neighbours": 6, "J_meV": 0.59}, {"pair": "Ru–Ru", "distance_Å": 7.64, "neighbours": 6, "J_meV": 0.11}]}, "structure": {"cell": {"a": 6.316, "c": 13.434}, "sites": [["K", "2b", 0, 0, 0], ["Li", "2c", "1/3", "2/3", 0.25], ["Ru", "2d", "2/3", "1/3", 0.25], ["Cl", "12i", 0.0205, 0.3787, 0.6491]], "relaxed_in": "r²SCAN+rVV10", "starting_structure": "a calculated one from the Alexandria database"}, "ground_state": {"method": "r²SCAN+rVV10", "program": "dft", "energy_above_hull_meV_per_atom": 48, "magnetic_order": "ferromagnetic", "kind_of_order_is_decided_in_this_method": false}, "notes_on_the_results": {"notes": ["They are fitted to E = −Σ J e·e over pairs of unit vectors, so a positive J favours parallel spins. There are 2 couplings, out to 7.6 Å, which take in those of longer bonds. The fit misses the energies by 0.05 meV per spin, where those energies span 2.9 meV per spin. So large a misfit could hide weak couplings that matter, so the results are rough.", "All of one atom's couplings add up to: Ru +4.20 meV.", "In the model this order is stable against every small turn, so no spiral, canting or other order lies lower.", "The magnons are from linear spin-wave theory without anisotropy. Their stiffness is the geometric mean of three principal values that run from 15 to 37 meV Å².", "The remaining notes are on the crystal's structure and ground state.", "The magnetic order is undecided, since the lowest states are too close to rank with confidence.", "The ground state leaves out spin–orbit coupling, which is strong on Ru, and can change or remove the moments, and with them the order and any gap."]}, "run_times": {"this_property": ["r²SCAN+rVV10 single point, 9 runs (spin-polarised): from 10 s (18 atoms, 48 k-points) to 46 s (36 atoms, 24 k-points) on 16 vCPUs (Intel Xeon), summing to 4.8 min.", "UppASD, classical Heisenberg Monte Carlo temperature scan with the model's ground state and spin waves (2 spins and 12 couplings per cell, supercells of some thousands of spins): 22 s on 16 vCPUs (AMD EPYC).", "Together these used 83 vCPU-minutes."]}}